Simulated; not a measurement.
{"film": "Mo3Si", "face": "Mo₃Si(110)", "precursor": "MoCl5", "co_reactants": ["Si2Cl6", "H2"], "about": "A calculated cycle of thermal atomic layer deposition (ALD), in growth on one face of the film itself, so it says nothing of nucleation on another material. Its values are calculated, and use a measurement only where they say so. The precursor and the process may never have been tried, and volatility wasn't calculated. * marks an adsorbed species, (g) a gas and (s) a solid. Formulas show which atoms are joined, and no multiple bonds.", "caveat": "In rev-vdW-DF2's tests of this slab with Cl, CO and an adatom, a finer k-mesh than the energies' moved an energy of adsorption by up to 0.008 eV (0.5%), a wider cell (where the site was the same) by 0.005 eV (0.3%), and more held layers by 0.05 eV (3.1%), where the percentages are of those energies' mean size.", "series": ["Thermal ALD on Mo₃Si(110) with Si2Cl6 and then H2, in which the metal's precursor changes", "Thermal ALD on Mo₃Si(110) from MoCl5, in which the co-reactant changes", "Thermal ALD from MoCl5 and Si2Cl6 and then H2, in which the film or its face changes"], "conditions": "MoCl5 at 10 Pa for 2 s, then Si2Cl6 at 100 Pa for 10 s, then H2 at 100 Pa for 10 s, each followed by 5 s in vacuum.", "method": {"slab": "The slab was cut from the crystal at rev-vdW-DF2's lattice (a = 4.891 Å), and is 6.7 Å thick, with its lowest 44% of atoms held and Si outermost. In rev-vdW-DF2 it had the lowest surface energy of 15 endings of 5 low-index faces that aren't polar, each in its smallest cell, at chemical potentials midway between those of the film's equilibria with its two neighbouring solids.", "dft": "Plane-wave PAW DFT in our DFT code. Each adsorbed fragment and each step was calculated alone on a slab about 11 to 14 Å wide. Learned potentials proposed poses and paths, and rev-vdW-DF2 gave the structures and the adsorbates' harmonic vibrations. r²SCAN+rVV10, optB88-vdW and RPBE are single points on those. optB88-vdW is close kin to rev-vdW-DF2, so their agreement shows little. RPBE has no dispersion, and can leave a molecule unbound on those structures, which acts as a false barrier to its landing, so its kinetics means little for bulky precursors.", "network": "The steps were listed by rule: the loss of each ligand, the scissions of small fragments, chosen transfers of H and of ligands, and the ways to volatile products. A step outside that list may be faster. A metal complex or silane that any of our cycles doses is taken only in the pose in which it lands, even where a step makes it on the face. Some have a form that is lower by 0.2 to about 2 eV, so such a step can be far too slow.", "rates": "Harmonic transition-state theory, on the adsorbates' own modes less a saddle's lowest, with those under 50 cm⁻¹ raised to that, and ideal gases with their full entropy. There's no tunnelling, and equivalent paths count once. Diffusion and a molecule's landing in its adsorbed state are assumed to have no barrier. An atom joins or leaves a solid, with no barrier, as a bare adatom. On a flat face a lone one usually lies well above the solid, so the last ligand may leave more easily at a real step or island. A metal atom can also do so with one of the face's O, as at a kink, and in a further run with one halogen. Either can give etching, which may or may not be real. Where DFT's layers of a compound film's own elements, or of Al or Zn, gather into islands, atoms also pass straight between those and the solids, which can speed etching as well as growth, though a step's values are a lone adatom's. Other atoms first have to leave theirs.", "simulation": "Our own mean-field rate equations, with 15 sites a nm² and nothing fitted to measurements, ran from the clean face for up to 100 cycles. Residues can go on building up for thousands, so even a growth that isn't marked as still changing may later fall, or stop. By-products never return, one with a metal, Si or B but no C or H leaves no faster than its vapour pressure in that functional allows (where it isn't also a reactant, and the calculated solids and 100 Pa of O2 can make it up; RPBE's is often many powers of ten above the others', and can give false etching), and the face keeps its structure. In a cycle, residues stay on top and block the face, and a solid that their chemical potentials favour is only noted. The precursor was also run by itself, on the steps that all its cycles on this face share, and once more with its metal's carbides, nitrides, oxides and phosphides free to grow and one atomic layer of the film within reach. Any carbon of its own can also become graphite, with no barrier, in a third such run, and in no other. In those three its own O, and its N except on a nitride, are crowded as its other fragments are. No other solid has a surface of its own, so the model can miss the growth of an oxide that ends a real window. The cycles ended sooner only where they repeated exactly, or were very slow to integrate. Any others are marked as still changing if their deposit varied by over 5% plus 0.005 atoms a nm² in the last 30, unless they swing. A swing's mean can depend on the time steps. The metal and each calculated compound of the film's two elements can grow, with no barrier to nucleation or to mixing, though a bare metal atom reaches a compound only through its pure solid, and one atomic layer of the earlier film can react in each cycle, or in the whole of a reactant's run by itself. Many windows rest on that depth. Si or B that nothing takes up stays adsorbed, so its dose limits itself by assumption. Bare foreign adatoms that are under 1e-20 a site name no solid, unless the face also holds islands of them, or bare carbon chains.", "crowding": "A fragment's binding weakens as in DFT's layers of it, or of one with the same two or more atoms other than H, and steeply beyond the densest, which a small cell can make too sharp for a large ligand. Any other, and NH3, is raised by the layer's spreading pressure times its van der Waals footprint, and if it's volatile by at most its binding. Any attraction in DFT's layers is left out, unless single atoms gather into islands. A gas with a calculated vapour pressure counts as volatile above 1e-4 Pa, a sharp switch that can itself start or stop the growth. Only this cycle's own layers lend their curves, so another cycle on this face may crowd the same fragment differently. A molecule that may lie on top of the layer takes almost no room, so one that evaporates slowly can pile up past a layer. A metal complex's saddle is raised as its reactants are, and any other by the mean of its two sides. There are no hydrogen bonds between unlike species, so NH3 and H2O are hindered too much. In 5678 of our rev-vdW-DF2 calculations of a fragment or a saddle in a layer of another, made after this rule was chosen, the mean rise was 0.52 eV, and 0.80 eV by this rule, whose mean error was 0.50 eV (77% of the rises' mean size). 40% of those layers were of O, CO, Cl or F, and 75% on pure metals. A full layer can jam, since a step's products need their whole size in it, which can give a false lack of growth. Growth can be very sensitive to those sizes: making one residue 7% smaller cut one cycle's a hundredfold, and giving fragments that differ only in H their own sizes, in place of one, moved some onsets by over 200 K, in several functionals alike. The model also assumes that H crowds only H, that bare metal atoms crowd only each other, that a co-reactant's own O, N, halogen, Si, B, Al or Zn species crowd only each other (but for O beside a halide or oxide precursor), and that all the rest crowd each other. In DFT's layers those groups do crowd each other. The assumption stands in for a real layer's defects and for reactions on top of it, so the groups' amounts can add up to more than a real face holds. One further run has a single group."}, "checks_against_measurements": ["This model missed our pass mark against published processes (70% of each outcome right, and temperatures within 50 K, better than guessing their median and 75% in order). So did an earlier version, whose cases guided its changes. It ran at its own doses, on flat faces, and is fitted to no case, but wasn't built blind to any. Growth counted, self-limited or not, at any temperature that the paper tried, unless one foreign solid stayed favoured. The figures are rev-vdW-DF2's. Its new cases are too few for a pass. Of 6 processes that grew the metal, it grew it in 3, but all of those are just old cases with one more dose. In 6 that grew an oxide or a nitride, it grew no metal, but nothing else either. For 7 precursors, its temperatures of decomposition were a mean 219 K from the published ones (42% of the absolute temperature; +162 K with its sign), or 120 K (23%; +40 K) if their carbon can become graphite, against 85 K for guessing their median. Many of the published ones are only upper bounds, and one is disputed. On the old cases, which are no test of the changes, it grew the metal in 19 of the 24 that did (RPBE in 4, and rev-vdW-DF2 in 2 if every adsorbate crowds every other), and wrongly in 3 of the 11 that didn't. It was off by 78 K (16%; +58 K) in 18 lowest reported temperatures of growth, against 47 K for guessing, and by 267 K (50%; +255 K) in 8 of decomposition, or 126 K (24%; +37 K) with graphite, against 86 K. Temperatures outside 50 to 650 °C count as those ends, and without graphite 9 of the 15 precursors didn't decompose below 650 °C. Most of the processes that grew the metal burn the ligands of Ru, Rh or Ir, and none confirms the model's growth from a chloride, or of a silicide or an aluminide.", "Against the tabulated enthalpies of 26 whole reactions of 12 precursors (halides, carbonyls and RuO₄), for each molecule of precursor, the mean absolute error was 1.57 eV (47% of the mean size) in rev-vdW-DF2, 1.59 (47%) in r²SCAN+rVV10, 1.94 (57%) in optB88-vdW and 1.76 (52%) in RPBE. Every one was too far uphill in every method, so the methods' spread doesn't show this error. VASP repeated three of them in all but RPBE, and was a further 0.05 to 0.36 eV uphill (2% to 13% of the error). In rev-vdW-DF2, 93 differences between them of over 0.3 eV (5.1 on average) were 15% off, and 95% had the right sign. So rev-vdW-DF2 missed our pass mark (0.5 eV and 15%). For 3 that burn two precursors' ligands, the mean absolute error was 5.53 eV (8.9% of the mean size) in rev-vdW-DF2, 4.46 (7.1%) in r²SCAN+rVV10, 5.67 (9.1%) in optB88-vdW and 4.88 (7.8%) in RPBE. So rev-vdW-DF2 missed our pass mark (the same).", "Against 15 barriers of small molecules on Ru, Rh, Ir and NiAl, derived from measurements (three are those of functionals that match molecular beams, one of them RPBE), the mean absolute error was 0.41 eV (46% of the mean size) in rev-vdW-DF2, 0.50 (55%) in r²SCAN+rVV10, 0.35 (39%) in optB88-vdW and 0.16 (18%) in RPBE. On average rev-vdW-DF2 put the 7 from the gas 0.56 eV (77%) too low, the 5 splittings on the surface 0.29 eV (31%) too low and the 3 recombinations 0.28 eV (22%) too high. In rev-vdW-DF2, 29 differences between them of over 0.2 eV (0.87 on average) were 58% off, and 86% had the right sign. So rev-vdW-DF2 missed our pass mark (0.2 eV and 25%, with differences under 50% off and 85% right in sign). RPBE met it. Trends between faces are barely tested. No measured case had a halogen, a precursor or a large ligand, or was on Mo or a silicide.", "Against 9 binding energies of H, O and small molecules on Ru, Rh and Ir, derived from measurements, the mean absolute error was 0.33 eV (29% of the mean size) in rev-vdW-DF2, 0.49 (43%) in r²SCAN+rVV10, 0.33 (29%) in optB88-vdW and 0.29 (25%) in RPBE. In rev-vdW-DF2, all of them were too strong. RPBE's error is mostly that of NH₃ and two alkanes, which it binds too weakly or not at all. In rev-vdW-DF2, 7 differences between them of over 0.2 eV (0.61 on average) were 25% off, and 100% had the right sign. So rev-vdW-DF2 missed our pass mark (0.2 eV and 25%, with differences under 50% off and 85% right in sign). Trends between faces are barely tested. No measured case had a halogen, a precursor or a large ligand, or was on Mo or a compound."], "this_network": {"fragments": 28, "steps": {"with a saddle": 33, "with no saddle on their lowest proposed path": 1, "with an estimated top": 2, "dropped, since a fragment of theirs falls apart by itself": 1, "left out for want of a value": 1}, "layers": 7, "left_out": ["MoCl5* + H* → MoCl4* + HCl*"]}, "how_steps_are_given": "Each functional's list is the reaction energy and the barrier (electronic, in eV), and log10 of the rate constant per second at 200, 300 and 400 °C. All are for the bare face, and count from reactants that lie apart, so crowding changes them. A rate is the constant times each reactant's coverage, and a landing's is for one site at its dose's pressure. The bonds and the prefactor are rev-vdW-DF2's, and the prefactor goes with the electronic barrier at 300 °C. The lists of fastest steps rank only scissions, chosen transfers and desorption, and not additions or most other reverse steps, which may be faster.", "cycle": {"simulation": "rev-vdW-DF2's at 350 °C", "outcome": "self-limited growth, off the film's composition; a dose converts or removes nearly all of the main solid within reach, so the amounts may depend on that assumed depth", "its last cycle's balance for each Mo atom, to two figures, without traces but with side reactions, which an endless supply of gas can make huge": "330 MoCl5(g) + 160 Si2Cl6(g) + 6.3 H2(g) → MoSi2(s) + 330 MoCl4(g) + 220 SiCl4(g) + 94 SiCl2(g) + 100 Cl2(g) + 13 HCl(g)", "doubt": "For its gases to leave at 350 °C, the model's crowding has to weaken their binding: Cl2's by at least 1.8 eV. On a real face they may stay, or react in another way.", "route": "One closed route along that cycle's net flows, for one unit of MoSi2. Others run beside it, so its net reaction needn't be the balance. On balance this route takes up no H2.", "net": {"reaction": "MoCl5(g) + 13/2 Si2Cl6(g) → MoSi2(s) + 11 SiCl4(g)", "electronic energy, and free energy at 200, 300 and 400 °C with each gas at 1 bar, in eV": {"rev-vdW-DF2": [-5.01, -6.71, -7.01, -7.3], "r²SCAN+rVV10": [-5.65, -7.36, -7.66, -7.95], "optB88-vdW": [-4.25, -5.96, -6.26, -6.55], "RPBE": [-5.08, -6.79, -7.09, -7.37]}, "agreement": "The functionals agree on the sign at 300 °C, where they differ by up to 1.40 eV, or 20% of its mean size.", "by_other_methods": {"about": "Enthalpy at 298 K, partly from measurement. The gases and the solid's free atoms are in each method, in Gaussians, with rev-vdW-DF2's vibrations. The atoms condense by their elements' measured enthalpies of sublimation (CRC Handbook, 2000), and a compound forms from its elements in rev-vdW-DF2. It has no spin–orbit coupling, whose lowering of a heavy atom would put deposition further downhill. No rate or simulation uses it. Against the tabulated enthalpies of 12 reductions of gaseous halides and oxides by H₂, the mean absolute error was 0.46 eV (20% of the mean size) in ωB97M-V, 0.55 (23%) in ωB97M(2) and 0.35 (15%) in CCSD(T). So ωB97M-V missed our pass mark (0.5 eV and 15%). On the 26 reactions by which the slabs' methods were checked, the mean absolute error was 0.72 eV (21% of the mean size) in ωB97M-V, 0.85 (25%) in ωB97M(2) and 0.32 (9.4%) in CCSD(T). On the 3 that burn ligands, the mean absolute error was 1.68 eV (2.7% of the mean size) in ωB97M-V, 1.68 (2.7%) in ωB97M(2) and 0.32 (2.1%) in CCSD(T) (on the 1 that gave a value). No scored case had Rh or Ir.", "enthalpy_at_25_°C_eV": {"CCSD(T)": -7.59, "ωB97M-V": -7.69, "ωB97M(2)": -7.24}}}, "doses": [{"dose": "MoCl5", "sum": "1/4 MoSi2(s) + MoCl5(g) → 1/4 Mo(s) + MoCl3* + 1/2 SiCl4(g)", "steps": [{"step": "MoCl5(g) → MoCl5*", "rev-vdW-DF2": [-3.71, 0.0, 3.7, 3.6, 3.6], "r²SCAN+rVV10": [-3.9, 0.0, 3.7, 3.6, 3.6], "optB88-vdW": [-3.64, 0.0, 3.7, 3.6, 3.6], "RPBE": [-2.01, 0.0, 3.7, 3.6, 3.6]}, {"step": "MoCl5* → MoCl4* + Cl*", "rev-vdW-DF2": [-0.43, 0.19, 10.9, 11.2, 11.5], "r²SCAN+rVV10": [-0.22, 0.35, 9.1, 9.7, 10.2], "optB88-vdW": [-0.45, 0.14, 11.3, 11.6, 11.8], "RPBE": [-0.31, 0.27, 10.0, 10.5, 10.8], "bonds_at_the_saddle": "Mo–Cl 3.37 Å", "log10_prefactor": 12.8}, {"step": "MoCl4* → MoCl3* + Cl*, with no saddle by assumption", "note": "Many starts of MoCl4* fell apart as they relaxed on the learned potential PET-MAD, so the simulation lets it split and rejoin with no saddle, beside any path that has one. DFT didn't test that.", "reaction_energy_eV": {"rev-vdW-DF2": -0.46, "r²SCAN+rVV10": -0.47, "optB88-vdW": -0.4, "RPBE": -0.43}}, {"step": "5/7 MoSi2(s) → 1/7 Mo5Si3(s) + Si*", "times": "7/20", "reaction_energy_eV": {"rev-vdW-DF2": 0.2, "r²SCAN+rVV10": 0.25, "optB88-vdW": 0.17, "RPBE": 0.26}}, {"step": "3/4 Mo5Si3(s) → 5/4 Mo3Si(s) + Si*", "times": "1/15", "reaction_energy_eV": {"rev-vdW-DF2": 0.36, "r²SCAN+rVV10": 0.43, "optB88-vdW": 0.37, "RPBE": 0.46}}, {"step": "Mo3Si(s) → 3 Mo(s) + Si*", "times": "1/12", "reaction_energy_eV": {"rev-vdW-DF2": 0.87, "r²SCAN+rVV10": 1.03, "optB88-vdW": 0.8, "RPBE": 0.95}}, {"step": "Cl* + Si* → SiCl*", "times": "1/2", "rev-vdW-DF2": [0.14, 0.37, 8.5, 9.2, 9.6], "r²SCAN+rVV10": [0.07, 0.43, 7.8, 8.7, 9.2], "optB88-vdW": [0.07, 0.35, 8.7, 9.4, 9.8], "RPBE": [-0.12, 0.26, 9.6, 10.1, 10.5], "bonds_at_the_saddle": "Si–Cl 2.30 Å", "log10_prefactor": 12.5}, {"step": "SiCl* + Cl* → SiCl2*", "times": "1/2", "rev-vdW-DF2": [-0.01, 0.41, 8.0, 8.8, 9.3], "r²SCAN+rVV10": [0.02, 0.48, 7.3, 8.2, 8.8], "optB88-vdW": [-0.05, 0.39, 8.2, 9.0, 9.5], "RPBE": [0.03, 0.33, 8.8, 9.5, 9.9], "bonds_at_the_saddle": "Cl–Si 2.25 Å", "log10_prefactor": 12.4}, {"step": "SiCl2* + Cl* → SiCl3*", "times": "1/2", "rev-vdW-DF2": [-0.09, 0.25, 10.3, 10.8, 11.1], "r²SCAN+rVV10": [-0.09, 0.33, 9.4, 10.0, 10.5], "optB88-vdW": [-0.14, 0.22, 10.6, 11.0, 11.3], "RPBE": [-0.15, 0.29, 9.8, 10.4, 10.8], "bonds_at_the_saddle": "Si–Cl 3.01 Å", "log10_prefactor": 12.9}, {"step": "SiCl3* + Cl* → SiCl4*", "times": "1/2", "note": "Its top is the highest of several saddles.", "rev-vdW-DF2": [1.21, 1.47, -3.3, -0.5, 1.4], "r²SCAN+rVV10": [1.04, 1.39, -2.5, 0.1, 2.0], "optB88-vdW": [1.14, 1.47, -3.3, -0.5, 1.4], "RPBE": [0.78, 1.41, -2.6, 0.0, 1.9], "bonds_at_the_saddle": "Si–Cl 2.14 Å", "log10_prefactor": 12.4}, {"step": "SiCl4* → SiCl4(g)", "times": "1/2", "rev-vdW-DF2": [0.43, 0.43, 11.7, 12.3, 12.7], "r²SCAN+rVV10": [0.47, 0.47, 11.3, 11.9, 12.4], "optB88-vdW": [0.54, 0.54, 10.6, 11.3, 11.9], "RPBE": [-0.3, 0.0, 13.0, 13.1, 13.1], "log10_prefactor": 16.1}]}, {"dose": "Si2Cl6", "sum": "1/4 Mo(s) + MoCl3* + 13/2 Si2Cl6(g) → 5/4 MoSi2(s) + 21/2 SiCl4(g)", "steps": [{"step": "Si2Cl6(g) → Si2Cl6*", "times": "13/2", "rev-vdW-DF2": [-0.66, 0.0, 4.7, 4.7, 4.6], "r²SCAN+rVV10": [-0.71, 0.0, 4.7, 4.7, 4.6], "optB88-vdW": [-0.74, 0.0, 4.7, 4.7, 4.6], "RPBE": [0.93, 0.93, -10.2, -8.2, -6.8]}, {"step": "Si2Cl6* → 2 SiCl3*", "times": "13/2", "note": "Its top isn't a converged saddle, but is held where a learned potential's was.", "rev-vdW-DF2": [-2.06, 0.08, 12.7, 12.8, 12.9], "r²SCAN+rVV10": [-1.88, 0.56, 7.5, 8.5, 9.2], "optB88-vdW": [-2.0, 0.24, 10.9, 11.3, 11.6], "RPBE": [-2.04, 0.69, 6.2, 7.4, 8.3], "log10_prefactor": 13.5}, {"step": "SiCl3* → SiCl2* + Cl*", "times": "5/2", "rev-vdW-DF2": [0.09, 0.33, 9.5, 10.1, 10.6], "r²SCAN+rVV10": [0.09, 0.42, 8.7, 9.4, 10.0], "optB88-vdW": [0.14, 0.35, 9.3, 10.0, 10.4], "RPBE": [0.15, 0.45, 8.3, 9.2, 9.7], "bonds_at_the_saddle": "Si–Cl 3.01 Å", "log10_prefactor": 13.1}, {"step": "MoCl3* → MoCl2* + Cl*", "note": "Its lowest proposed path had no saddle. Any further barrier is the height of a pose on that path over the lowest one.", "rev-vdW-DF2": [0.0, 0.2, 11.2, 11.7, 12.0], "r²SCAN+rVV10": [-0.02, 0.22, 11.0, 11.5, 11.9], "optB88-vdW": [0.01, 0.2, 11.2, 11.7, 12.0], "RPBE": [-0.05, 0.2, 11.2, 11.6, 12.0], "log10_prefactor": 13.4}, {"step": "MoCl2* → MoCl* + Cl*", "rev-vdW-DF2": [0.21, 0.35, 9.5, 10.2, 10.6], "r²SCAN+rVV10": [0.24, 0.43, 8.7, 9.4, 10.0], "optB88-vdW": [0.21, 0.33, 9.7, 10.3, 10.8], "RPBE": [-0.05, 0.15, 11.7, 11.9, 12.1], "bonds_at_the_saddle": "Mo–Cl 4.00 Å", "log10_prefactor": 13.2}, {"step": "SiCl2* → SiCl* + Cl*", "times": "5/2", "rev-vdW-DF2": [0.01, 0.42, 8.3, 9.1, 9.6], "r²SCAN+rVV10": [-0.02, 0.46, 7.8, 8.7, 9.3], "optB88-vdW": [0.05, 0.44, 8.1, 8.9, 9.5], "RPBE": [-0.03, 0.31, 9.5, 10.0, 10.4], "bonds_at_the_saddle": "Cl–Si 2.25 Å", "log10_prefactor": 12.7}, {"step": "SiCl* → Cl* + Si*", "times": "5/2", "rev-vdW-DF2": [-0.14, 0.24, 10.0, 10.4, 10.7], "r²SCAN+rVV10": [-0.07, 0.36, 8.7, 9.3, 9.8], "optB88-vdW": [-0.07, 0.27, 9.6, 10.1, 10.5], "RPBE": [0.12, 0.39, 8.4, 9.1, 9.6], "bonds_at_the_saddle": "Si–Cl 2.30 Å", "log10_prefactor": 12.5}, {"step": "MoCl* → Mo* + Cl*", "rev-vdW-DF2": [0.91, 0.98, 1.8, 3.6, 4.9], "r²SCAN+rVV10": [1.0, 1.1, 0.5, 2.6, 4.0], "optB88-vdW": [0.93, 0.98, 1.8, 3.6, 4.9], "RPBE": [1.07, 1.15, 0.0, 2.1, 3.6], "bonds_at_the_saddle": "Mo–Cl 4.04 Å", "log10_prefactor": 12.3}, {"step": "SiCl3* + Cl* → SiCl4*", "times": "21/2", "values": "as above"}, {"step": "SiCl4* → SiCl4(g)", "times": "21/2", "values": "as above"}, {"step": "Mo* → Mo(s)", "reaction_energy_eV": {"rev-vdW-DF2": -1.19, "r²SCAN+rVV10": -1.27, "optB88-vdW": -1.19, "RPBE": -1.09}}, {"step": "1/2 Mo(s) + Si* → 1/2 MoSi2(s)", "times": "5/2", "reaction_energy_eV": {"rev-vdW-DF2": -0.33, "r²SCAN+rVV10": -0.4, "optB88-vdW": -0.3, "RPBE": -0.4}}]}]}, "competing_reactions": {"fastest_steps_of_each_reactant_and_ligand": {"MoCl5*": [{"step": "MoCl5* → MoCl4* + Cl*", "values": "as above"}, {"step": "MoCl5* + Si* → MoCl4* + SiCl*", "rev-vdW-DF2": [-0.29, 0.68, 5.8, 7.0, 7.9], "r²SCAN+rVV10": [-0.14, 0.79, 4.5, 6.0, 7.0], "optB88-vdW": [-0.38, 0.66, 6.0, 7.2, 8.1], "RPBE": [-0.43, 0.66, 5.9, 7.2, 8.0], "bonds_at_the_saddle": "Mo–Cl 3.26 Å, Cl–Si 2.29 Å", "log10_prefactor": 13.0}, {"step": "MoCl5* + SiCl3* → MoCl4* + SiCl4*", "rev-vdW-DF2": [0.78, 0.78, 5.2, 6.8, 7.8], "r²SCAN+rVV10": [0.82, 0.82, 4.0, 5.4, 6.5], "optB88-vdW": [0.69, 0.69, 5.9, 7.1, 7.9], "RPBE": [0.48, 1.0, 1.8, 3.7, 5.0], "bonds_at_the_saddle": "Mo–Cl 3.06 Å, Cl–Si 3.07 Å", "log10_prefactor": 13.6}, {"step": "MoCl5* → MoCl5(g)", "rev-vdW-DF2": [3.71, 3.71, -20.2, -13.5, -8.8], "r²SCAN+rVV10": [3.9, 3.9, -22.2, -15.1, -10.2], "optB88-vdW": [3.64, 3.64, -19.4, -12.8, -8.3], "RPBE": [2.01, 2.01, -2.1, 1.5, 3.9], "log10_prefactor": 19.2}], "Si2Cl6*": [{"step": "Si2Cl6* → 2 SiCl3*", "values": "as above"}, {"step": "Si2Cl6* → SiCl2SiCl3* + Cl*", "note": "Its top is the highest of several saddles.", "rev-vdW-DF2": [-1.39, 0.02, 11.9, 12.0, 12.0], "r²SCAN+rVV10": [-1.23, 0.07, 11.5, 11.6, 11.7], "optB88-vdW": [-1.33, 0.05, 11.6, 11.7, 11.8], "RPBE": [-1.27, 0.13, 10.8, 11.1, 11.2], "bonds_at_the_saddle": "Si–Cl 2.13 Å", "log10_prefactor": 12.2}, {"step": "Si2Cl6* → Si2Cl6(g)", "rev-vdW-DF2": [0.66, 0.66, 10.9, 11.9, 12.6], "r²SCAN+rVV10": [0.71, 0.71, 10.4, 11.5, 12.3], "optB88-vdW": [0.74, 0.74, 10.0, 11.2, 12.0], "RPBE": [-0.93, 0.0, 13.0, 13.1, 13.1], "log10_prefactor": 17.7}], "H2*": [{"step": "H2* → H2(g)", "rev-vdW-DF2": [0.38, 0.38, 11.6, 12.2, 12.5], "r²SCAN+rVV10": [0.45, 0.45, 10.9, 11.5, 12.0], "optB88-vdW": [0.32, 0.32, 12.2, 12.6, 12.9], "RPBE": [0.16, 0.16, 13.0, 13.1, 13.1], "log10_prefactor": 15.5}, {"step": "H2* → 2 H*", "rev-vdW-DF2": [0.2, 0.24, 10.7, 11.1, 11.3], "r²SCAN+rVV10": [0.16, 0.26, 11.1, 11.4, 11.6], "optB88-vdW": [0.27, 0.27, 9.9, 10.4, 10.7], "RPBE": [0.3, 0.3, 9.7, 10.2, 10.6], "bonds_at_the_saddle": "H–H 1.39 Å", "log10_prefactor": 13.2}, {"step": "H2* + Cl* → HCl* + H*", "rev-vdW-DF2": [1.06, 1.06, 2.7, 4.7, 6.2], "r²SCAN+rVV10": [1.06, 1.12, 2.1, 4.0, 5.3], "optB88-vdW": [1.11, 1.11, 2.3, 4.3, 5.8], "RPBE": [1.02, 1.02, 3.2, 5.1, 6.5], "bonds_at_the_saddle": "H–H 1.17 Å, H–Cl 1.47 Å", "log10_prefactor": 14.1}]}, "the_precursor_alone": {"about": "One dose and purge of the precursor on the clean face at 400 °C, in rev-vdW-DF2's simulation.", "gases_given_off_less_taken_up_per_nm2": {"MoCl4(g)": 380, "MoCl5(g)": -370, "Cl2(g)": 160, "SiCl4(g)": 3.8, "Cl(g)": 0.0071}, "left_on_each_nm2": {"Cl*": 5.5, "MoCl3*": 0.61, "MoCl2*": 0.17}, "doubt": "For its gases to leave at 400 °C, the model's crowding has to weaken their binding: Cl2's by at least 1.6 eV. On a real face they may stay, or react in another way.", "one_of_its_routes": "MoCl5(g) → MoCl4(g) + 1/2 Cl2(g)", "steps": [{"step": "MoCl5(g) → MoCl5*", "values": "as above"}, {"step": "MoCl5* → MoCl4* + Cl*", "values": "as above"}, {"step": "MoCl4* → MoCl4(g)", "rev-vdW-DF2": [3.28, 3.28, -15.5, -9.6, -5.4], "r²SCAN+rVV10": [2.98, 2.98, -12.2, -6.9, -3.2], "optB88-vdW": [3.21, 3.21, -14.7, -9.0, -4.9], "RPBE": [1.45, 1.45, 4.1, 6.5, 8.3], "log10_prefactor": 19.3}, {"step": "2 Cl* → Cl2(g)", "times": "1/2", "note": "No minimum was found for Cl2*, whose pieces stand for it.", "rev-vdW-DF2": [3.86, 3.86, -25.1, -18.1, -13.2], "r²SCAN+rVV10": [4.08, 4.08, -27.5, -20.1, -14.9], "optB88-vdW": [3.89, 3.89, -25.5, -18.4, -13.5], "RPBE": [3.16, 3.16, -17.6, -11.9, -7.9], "log10_prefactor": 15.8}]}, "by_thermodynamics": {"about": "Each reactant's most favourable overall reaction by itself or with the film, whatever its rate, among the calculated solids and this network's gases, by rev-vdW-DF2's free energy at 300 °C.", "MoCl5": {"reaction": "3/10 Mo3Si(s) + MoCl5(g) → 19/10 MoCl2(s) + 3/10 SiCl4(g)", "electronic energy, and free energy at 200, 300 and 400 °C with each gas at 1 bar, in eV": {"rev-vdW-DF2": [-2.72, -1.8, -1.62, -1.44], "r²SCAN+rVV10": [-2.94, -2.02, -1.84, -1.66], "optB88-vdW": [-2.92, -2.0, -1.82, -1.64], "RPBE": [-1.66, -0.74, -0.56, -0.38]}, "agreement": "The functionals agree on the sign at 300 °C, where they differ by up to 1.28 eV, or 88% of its mean size."}, "Si2Cl6": {"reaction": "5/8 Mo3Si(s) + Si2Cl6(g) → 3/8 Mo5Si3(s) + 3/2 SiCl4(g)", "electronic energy, and free energy at 200, 300 and 400 °C with each gas at 1 bar, in eV": {"rev-vdW-DF2": [-0.46, -0.73, -0.78, -0.82], "r²SCAN+rVV10": [-0.54, -0.81, -0.86, -0.91], "optB88-vdW": [-0.35, -0.62, -0.67, -0.72], "RPBE": [-0.49, -0.76, -0.81, -0.86]}, "agreement": "The functionals agree on the sign at 300 °C, where they differ by up to 0.19 eV, or 24% of its mean size."}, "H2": "none"}, "decomposition_in_the_gas": {"method": "Single points in Gaussian bases in our DFT code, on PBE0-D3(BJ) structures, for the single steps that a search with the learned potential OrbMol-v2 found likeliest. Saddles have transition-state theory's rates, and bonds that break without one a ceiling, from rejoining at every collision. The rates are for 10 Pa of the vapour in 100 Pa of N2, and are forward ones alone, so less is lost where the products rejoin. Surfaces, chains and routes of several steps aren't counted, and can be far faster. Against 5 measured rates of silanes' and aluminium alkyls' eliminations at high pressure, the rates were off by a mean factor of 18.1 in ωB97M-V, 19.8 in PBE0-D3(BJ) and 86.0 in r²SCAN-D4. As free-energy barriers, in ωB97M-V, 8 differences between them of over 0.2 eV (0.68 on average) were 29% off, and 100% had the right sign. So ωB97M-V missed our pass mark (tenfold, with differences under 50% off and 85% right in sign). No transition metal's rate was checked, nor the slowing at low pressure. These rates aren't in the simulation.", "MoCl5": {"fastest_at_400_°C": "MoCl5 → MoCl4 + Cl", "log10 of a ceiling on the calculated channels' forward rate per second at 200, 300 and 400 °C": {"ωB97M-V": [-2.2, 0.4, 2.0], "PBE0-D3(BJ)": [-3.7, -0.8, 1.1], "r²SCAN-D4": [-5.9, -2.4, -0.1], "ωB97M(2)": [-4.0, -1.0, 0.9], "CCSD(T)": [-3.0, -0.3, 1.5]}}, "Si2Cl6": {"fastest_at_400_°C": "Si2Cl6 → SiCl4 + SiCl2", "log10 of the calculated channels' forward rate per second at 200, 300 and 400 °C": {"ωB97M-V": [-7.2, -3.5, -1.0], "PBE0-D3(BJ)": [-7.7, -3.9, -1.3], "r²SCAN-D4": [-7.7, -4.0, -1.3], "ωB97M(2)": [-8.3, -4.4, -1.7], "CCSD(T)": [-8.8, -4.8, -2.1]}}, "H2": {"fastest_at_400_°C": "H2 → 2 H", "log10 of a ceiling on the calculated channels' forward rate per second at 200, 300 and 400 °C": {"ωB97M-V": [-39.8, -31.6, -25.8], "PBE0-D3(BJ)": [-38.0, -30.1, -24.5], "r²SCAN-D4": [-39.4, -31.3, -25.6], "ωB97M(2)": [-39.8, -31.6, -25.8], "CCSD(T)": [-40.2, -31.9, -26.1]}}}}, "simulated_growth": {"about": "Simulated every 25 °C. Growth is the metal's atoms a nm² in the last cycle, and counts from 0.15. It's unlimited, as in chemical vapour deposition, if it's over 30 or if a dose of the precursor by itself still deposits over a quarter as much after 200 to 1,900 s of it, on the shared steps, which lack any traps or routes that this cycle's add. That deposit may then still be changing, by tenfold or more. What one reactant deposits otherwise is named at about that share, and etching is a net loss of the metal. Such rates assume an endless supply of gas. Self-limited growth needn't be saturated, since the cycle may clear the residues that stop a reactant by itself. A window is where growth is self-limited, the metal's share of the deposit is within 9 at.% of the film's, the precursor doesn't go on depositing with its residues, and no foreign solid is named. One is named only if it's favoured at the end of every dose (in unlimited growth, of the precursor's), among the elements and the incomplete set of compounds, nearly all binary, that were calculated. The face also has to hold over one atom a nm² of each of its foreign elements, even if only in whole ligands, so a solid may be favoured within a window too. Of several, the one that gains most for each of its atoms is named, though another may be more stable. Where the cycles swing, and no solid passes that test in all of them, one that passes it in over half of them is named. All four functionals put every checked deposition from a halide, a carbonyl or RuO4 too far uphill, by about half of its enthalpy's mean size, so a lack of growth, or etching, may be false even where they agree.", "doubt": "MoCl4 leaves as fast as its vapour pressure in the model allows at 50 °C in optB88-vdW. That rate is an upper bound, and the pressure can be several powers of ten off, so any etching, onset or end of growth there is unsure. At 325 °C in r²SCAN+rVV10 the cycles don't settle, but swing, and their mean is given. Such swings need the model's uniform layer, and may not be real. In rev-vdW-DF2 at 125 to 400 °C a dose converts or removes nearly all of the main solid in the one layer within reach, so with a deeper reach it might go on.", "rev-vdW-DF2": {"outcomes": {"50 to 100 °C": "no growth of Mo3Si", "125 to 250 °C": "no growth of Mo3Si; a dose converts or removes nearly all of the main solid within reach, so the amounts may depend on that assumed depth", "275 °C": "etching; a dose converts or removes nearly all of the main solid within reach, so the amounts may depend on that assumed depth", "300 °C": "no growth of Mo3Si; a dose converts or removes nearly all of the main solid within reach, so the amounts may depend on that assumed depth", "325 to 350 °C": "self-limited growth, off the film's composition; a dose converts or removes nearly all of the main solid within reach, so the amounts may depend on that assumed depth", "375 to 650 °C": "etching; a dose converts or removes nearly all of the main solid within reach, so the amounts may depend on that assumed depth"}, "°C": [100, 150, 200, 250, 300, 350, 400], "Mo in a cycle": [0, -0.11, 0, 0, -0.024, 0.47, -8.7], "Si in a cycle": [0, -0.036, 0, 0, -0.0078, 0.94, -3.0], "Mo from the precursor alone": [0, 0, 0, -0.027, -1.3, "etches all within reach", "etches all within reach"], "still_changing_in_the_last_cycle": "300 and 375 °C", "where_the_layer_swings_from_cycle_to_cycle_so_that_the_last_ones'_mean_is_given": "275 °C", "at_300_°C_where_the_cycles_give_no_growth": {"left_on_each_nm2": {"Si*": 4.4}, "most_limiting_step": "SiCl3* + Cl* → SiCl4*, in the dose and purge of Si2Cl6. Its barrier on the bare face is 1.47 eV. Made ten times faster both ways, it raises the growth a few cycles later from -0.024 to 0.52, the most of 15 tried that pile up no residue. Over the last 20 of 200 more cycles the mean growth is 0.52 with that haste, and -0.025 without."}}, "r²SCAN+rVV10": {"outcomes": {"50 °C": "no growth of Mo3Si, with solid MoCl2 favoured", "75 to 100 °C": "no growth of Mo3Si", "125 to 300 °C": "no growth of Mo3Si; a dose converts or removes nearly all of the main solid within reach, so the amounts may depend on that assumed depth", "325 to 375 °C": "etching; a dose converts or removes nearly all of the main solid within reach, so the amounts may depend on that assumed depth", "400 °C": "no growth of Mo3Si; a dose converts or removes nearly all of the main solid within reach, so the amounts may depend on that assumed depth", "425 to 650 °C": "etching; a dose converts or removes nearly all of the main solid within reach, so the amounts may depend on that assumed depth"}, "°C": [100, 150, 200, 250, 300, 350, 400], "Mo in a cycle": [0, -0.014, 0, 0, 0.023, -0.37, 0.041], "Si in a cycle": [0, 0, 0, 0, 0.045, -0.12, 0.083], "Mo from the precursor alone": [0, 0, 0, 0, -0.0081, -1.2, "etches all within reach"], "still_changing_in_the_last_cycle": "250, 375 and 425 °C", "where_the_layer_swings_from_cycle_to_cycle_so_that_the_last_ones'_mean_is_given": "325 to 350 °C", "at_400_°C_where_the_cycles_give_no_growth": {"left_on_each_nm2": {"Si*": 5.4}, "most_limiting_step": "SiCl3* + Cl* → SiCl4*, in the dose and purge of Si2Cl6. Its barrier on the bare face is 1.39 eV. Made ten times faster both ways, it raises the growth a few cycles later from 0.041 to 2.2, the most of 13 tried that pile up no residue. Over the last 20 of 200 more cycles the mean growth is 2.2 with that haste, and 0.046 without."}}, "optB88-vdW": {"outcomes": {"50 °C": "no growth of Mo3Si, with solid MoCl2 favoured", "75 to 125 °C": "no growth of Mo3Si", "150 to 175 °C": "etching; a dose converts or removes nearly all of the main solid within reach, so the amounts may depend on that assumed depth", "200 to 250 °C": "no growth of Mo3Si; a dose converts or removes nearly all of the main solid within reach, so the amounts may depend on that assumed depth", "275 °C": "etching; a dose converts or removes nearly all of the main solid within reach, so the amounts may depend on that assumed depth", "300 to 325 °C": "no growth of Mo3Si; a dose converts or removes nearly all of the main solid within reach, so the amounts may depend on that assumed depth", "350 °C": "self-limited growth, off the film's composition; a dose converts or removes nearly all of the main solid within reach, so the amounts may depend on that assumed depth", "375 to 650 °C": "etching; a dose converts or removes nearly all of the main solid within reach, so the amounts may depend on that assumed depth"}, "°C": [100, 150, 200, 250, 300, 350, 400], "Mo in a cycle": [0, -0.17, -0.0051, -0.038, -0.12, 0.2, -10], "Si in a cycle": [0, -0.056, 0, -0.013, -0.036, 0.36, -3.5], "Mo from the precursor alone": [0, 0, 0, -0.055, -1.3, "etches all within reach", "etches all within reach"], "where_the_layer_swings_from_cycle_to_cycle_so_that_the_last_ones'_mean_is_given": "300 °C", "at_325_°C_where_the_cycles_give_no_growth": {"left_on_each_nm2": {"Si*": 2.4}, "most_limiting_step": "SiCl3* + Cl* → SiCl4*, in the dose and purge of Si2Cl6. Its barrier on the bare face is 1.47 eV. Made ten times faster both ways, it raises the growth a few cycles later from 0.081 to 0.91, the most of 14 tried that pile up no residue. Over the last 20 of 200 more cycles the mean growth is 0.91 with that haste, and 0.08 without."}}, "RPBE": {"outcomes": {"50 to 100 °C": "no growth of Mo3Si", "125 °C": "etching", "150 °C": "etching; a dose converts or removes nearly all of the main solid within reach, so the amounts may depend on that assumed depth", "175 to 225 °C": "etching", "250 to 650 °C": "etching; a dose converts or removes nearly all of the main solid within reach, so the amounts may depend on that assumed depth"}, "°C": [100, 150, 200, 250, 300, 350, 400], "Mo in a cycle": [-0.054, -2.8, -1.1, -11, -11, -11, -11], "Si in a cycle": [-0.018, -0.94, -0.36, -3.8, -3.8, -3.8, -3.8], "Mo from the precursor alone": [0, 0, "etches all within reach", "etches all within reach", "etches all within reach", "etches all within reach", "etches all within reach"], "at_100_°C_where_the_cycles_give_no_growth": {"left_on_each_nm2": {"Cl*": 4.9, "MoCl*": 0.051}}}, "rev-vdW-DF2, if every adsorbate crowds every other": {"50 to 175 °C": "no growth of Mo3Si, with solid MoCl2 favoured", "200 to 225 °C": "no growth of Mo3Si", "250 to 375 °C": "etching", "400 to 650 °C": "etching; a dose converts or removes nearly all of the main solid within reach, so the amounts may depend on that assumed depth"}, "rev-vdW-DF2, if a metal atom can join or leave the film with one halogen, as at a kink": {"50 °C": "etching; a dose converts or removes nearly all of the main solid within reach, so the amounts may depend on that assumed depth", "75 °C": "etching", "100 to 650 °C": "etching; a dose converts or removes nearly all of the main solid within reach, so the amounts may depend on that assumed depth"}}, "one_simulated_cycle": {"about": "Cycle 4 of rev-vdW-DF2's simulation at 350 °C, on each nm². Only the largest amounts are given.", "doses": [{"dose": "MoCl5", "gases_given_off_less_taken_up": {"MoCl5(g)": -160, "MoCl4(g)": 160, "Cl2(g)": 48, "SiCl4(g)": 12, "SiCl2(g)": 2.2, "Si2Cl6(g)": 0.028}, "left_after_its_purge": {"Cl*": 5.2, "MoCl3*": 0.73, "MoCl2*": 0.16}, "change_in_solids": {"MoSi2(s)": -5.0, "Mo(s)": 4.5}}, {"dose": "Si2Cl6", "gases_given_off_less_taken_up": {"SiCl4(g)": 90, "Si2Cl6(g)": -74, "SiCl2(g)": 42, "MoCl4(g)": 0.015}, "left_after_its_purge": {"Cl*": 5.7, "Si*": 4.4, "SiCl*": 0.14}, "change_in_solids": {"MoSi2(s)": 5.5, "Mo(s)": -4.5}}, {"dose": "H2", "gases_given_off_less_taken_up": {"HCl(g)": 5.9, "H2(g)": -3.0}, "left_after_its_purge": {"Si*": 4.6}, "change_in_solids": {}}]}, "simulated_window_up_to_400_°C": {"rev-vdW-DF2": "none", "r²SCAN+rVV10": "none", "optB88-vdW": "none", "RPBE": "none", "agreement": "No functional has one.", "rev-vdW-DF2, if every adsorbate crowds every other": "none", "rev-vdW-DF2, if the steps whose tops weren't found have no barrier": "none", "rev-vdW-DF2, if a metal atom can join or leave the film with one halogen, as at a kink": "none", "self-limited growth, without the window's other conditions": {"rev-vdW-DF2": "325 to 350 °C", "r²SCAN+rVV10": "none", "optB88-vdW": "350 °C", "RPBE": "none"}}}